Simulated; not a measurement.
{"step": "Si2H6* → 2 SiH3*", "face": "TiSi(210)", "about": "Part of a network of reactions for the thermal atomic layer deposition of TiSi on itself. The slab was cut from the crystal at rev-vdW-DF2's lattice (a = 6.520, b = 3.632, c = 4.994 Å), and is 8.2 Å thick, with its lowest 56% of atoms held and Si outermost. In rev-vdW-DF2 it had the lowest surface energy of 38 endings of 9 low-index faces that aren't polar, each in its smallest cell, at chemical potentials midway between those of the film's equilibria with its two neighbouring solids. In rev-vdW-DF2's tests of this slab with Cl, CO and an adatom, a finer k-mesh than the energies' moved an energy of adsorption by up to 0.005 eV (0.3%), a wider cell (where the site was the same) by 0.006 eV (0.4%), and more held layers by 0.03 eV (1.6%), where the percentages are of those energies' mean size.", "method": "Plane-wave PAW DFT in our DFT code. rev-vdW-DF2 made the structures and vibrations, from starts that learned potentials proposed, and r²SCAN+rVV10, optB88-vdW and RPBE are single points on those structures. optB88-vdW is close kin to rev-vdW-DF2, so their agreement shows little, and RPBE has no dispersion, so it binds large fragments too weakly. A star marks what is adsorbed. Each fragment is alone in its cell on a clean face, where a film that grows is crowded and rough. Energies are electronic, with no zero-point energy unless they say so. The slab is Ti32Si32, with its lowest 36 atoms held, in a cell of 0.97 nm² by 25 Å, with a dipole correction. Its k-mesh is 2×2 shifted for structures and 3×3 shifted for energies, which are extrapolated from a Gaussian smearing of 0.2 eV. Each energy had a search for lower electronic states. rev-vdW-DF2's also tested for a magnet, and the other methods have spin only where it found one. Wavenumbers are with the slab held still, so by the reduced mass the stretch of a bond to one of its atoms is too low, by up to about half where that atom is much the lighter. Reactants and products are each at their lowest found, and apart, from runs that aren't among those timed here. For a metal complex that any cycle doses, a whole silane, H2, O2, O3 and N2O, that is only among the forms in which it lands from the gas. Free molecules and solids were relaxed in rev-vdW-DF2 too, in cells and meshes of their own, and each method has one cutoff for them and the slab. Atoms count as bonded within 1.22 times the sum of their covalent radii plus 0.1 Å, and hollows of different stacking aren't told apart.", "search": "The learned potential PET-MAD began 18 scans and 40 guesses with the bonds half made, and refined the lowest, which it also tried at 24 other places. Another learned potential climbed from 32 copies of the lowest tops. DFT tried 2 of the lowest paths, and a lower one may exist. Moves between sites and conformers are taken to be faster than the step. One calculator jumped between all these structures, which is the likely cause of any warning on its trajectory's energy.", "known_errors": ["Against 15 barriers of small molecules on Ru, Rh, Ir and NiAl, derived from measurements (three are those of functionals that match molecular beams, one of them RPBE), the mean absolute error was 0.41 eV (46% of the mean size) in rev-vdW-DF2, 0.50 (55%) in r²SCAN+rVV10, 0.35 (39%) in optB88-vdW and 0.16 (18%) in RPBE. On average rev-vdW-DF2 put the 7 from the gas 0.56 eV (77%) too low, the 5 splittings on the surface 0.29 eV (31%) too low and the 3 recombinations 0.28 eV (22%) too high. In rev-vdW-DF2, 29 differences between them of over 0.2 eV (0.87 on average) were 58% off, and 86% had the right sign. So rev-vdW-DF2 missed our pass mark (0.2 eV and 25%, with differences under 50% off and 85% right in sign). RPBE met it. Trends between faces are barely tested. No measured case had a halogen, a precursor or a large ligand, or was on Mo or a silicide.", "A random 162 steps were searched again on PET-MAD alone, about three times as hard and from another seed. In rev-vdW-DF2 its top was over 0.1 eV lower (about 14% of a typical barrier) in 24, and that much higher in 11. Only 10 of the lower ones were converged saddles that lead to the products, and those were at most 0.5 eV lower.", "As a test of the program alone, VASP made r²SCAN+rVV10 single points on the same structures for 1099 steps of smaller fragments without spin. Its barriers differed from our DFT code's by a mean 0.004 eV (0.6% of their mean size), and by at most 0.03."], "outcome": "The top is a saddle that was converged on DFT's forces, with a negative curvature along its mode. DFT relaxations from its two sides gave the structures before and after it. Those could stop at 0.05 eV/Å, so either may be a shelf and no true minimum.", "top_above_the_reactants_eV": {"rev-vdW-DF2": 0.55, "r²SCAN+rVV10": 0.6, "optB88-vdW": 0.51, "RPBE": 0.53, "range": "0.09 eV, 16% of their mean size (0.09 eV without RPBE)"}, "top_above_the_free_molecule_eV": {"rev-vdW-DF2": -1.39, "r²SCAN+rVV10": -1.4, "optB88-vdW": -1.26, "RPBE": -0.32, "range": "1.08 eV, 99% of their mean size (0.14 eV without RPBE)", "signs": "agree"}, "rates": {"about": "By transition-state theory, at kT/h over the highest in free energy of the top and the two sides, with no tunnelling, diffusion or count of equivalent paths. Where two fragments meet, a constant is per site, and is to be multiplied by both coverages. The adsorbate's atoms vibrate harmonically on a rigid slab, with imaginary modes and those under 50 cm⁻¹ raised to that, which understates the entropy of what is loosely bound.", "°C": [200, 300, 400], "forward": {"rev-vdW-DF2_zero_point_change_to_the_top_eV": -0.02, "rev-vdW-DF2_prefactor_over_the_top_at_300_°C_per_s": "1.0e+13", "log10_rate_constant_per_s": {"rev-vdW-DF2": [7.4, 8.4, 9.1], "r²SCAN+rVV10": [6.9, 8.0, 8.8], "optB88-vdW": [7.8, 8.8, 9.4], "RPBE": [7.5, 8.5, 9.2], "range": [0.9, 0.8, 0.6], "range_without_RPBE": [0.9, 0.8, 0.6]}}, "backward": {"rev-vdW-DF2_zero_point_change_to_the_top_eV": 0.02, "rev-vdW-DF2_prefactor_over_the_top_at_300_°C_per_s": "1.7e+13", "log10_rate_constant_per_s": {"rev-vdW-DF2": [6.2, 7.5, 8.3], "r²SCAN+rVV10": [5.1, 6.5, 7.6], "optB88-vdW": [7.1, 8.2, 9.0], "RPBE": [7.1, 8.2, 9.0], "range": [2.0, 1.7, 1.4], "range_without_RPBE": [2.0, 1.7, 1.4]}}, "from_the_gas": {"about": "Of an ideal gas that is trapped at every collision, and then either leaves or takes this step, on 15 sites a nm².", "collisions_per_site_and_s_at_10_Pa": [10000.0, 9300.0, 8600.0], "log10_chance_per_collision": {"rev-vdW-DF2": [0.0, 0.0, 0.0], "r²SCAN+rVV10": [0.0, 0.0, 0.0], "optB88-vdW": [0.0, 0.0, 0.0], "RPBE": [-1.9, -2.4, -2.6], "range": [1.9, 2.4, 2.6], "range_without_RPBE": [0.0, 0.0, 0.0]}}}, "in_rev-vdW-DF2": {"apart": {"Si2H6*": "Si to 1 Si and 2 Ti; H to 1 Ti (×2); Si to 2 Ti", "SiH3*": "Si to 1 Si and 2 Ti; H to 1 Ti (×2)"}, "along_the_path": {"before": {"eV_against_the_top_on_the_structures_mesh": -0.53, "parting_Si1–Si5_Å": 2.69, "bonded": "Si to 1 Si and 2 Ti; H to 1 Ti (×2); Si to 2 Ti"}, "top": {"eV_against_the_top_on_the_structures_mesh": 0.0, "parting_Si1–Si5_Å": 3.39, "bonded": "Si to 1 Si and 1 Ti; H to 1 Ti (×2); Si to 1 Si and 2 Ti"}, "after": {"eV_against_the_top_on_the_structures_mesh": -0.19, "parting_Si1–Si5_Å": 3.89, "bonded": "Si to 1 Si and 1 Ti; H to 1 Ti (×2); Si to 2 Ti"}}, "at_the_top": {"bonds_to_the_slab_Å": {"Si1–Si(s)": [2.43], "Si1–Ti(s)": [2.67], "H2–Ti(s)": [1.94], "Si5–Ti(s)": [2.68, 2.73], "Si5–Si(s)": [2.92], "H6–Ti(s)": [1.93]}, "own_bonds_Å": {"Si1–H2": 1.57, "Si1–H3": 1.49, "Si1–H4": 1.5, "Si5–H6": 1.58, "Si5–H7": 1.5, "Si5–H8": 1.51}, "bader_charge_e": -0.62, "bader_charges_e": {"Si1": 1.71, "H2": -0.66, "H3": -0.63, "H4": -0.62, "Si5": 1.53, "H6": -0.66, "H7": -0.65, "H8": -0.65}, "work_function_eV": {"clean": 4.59, "with_it": 4.63}, "d_band_centre_of_the_bonded_atoms_when_clean_eV": 1.03, "largest_move_of_a_slab_atom_Å": 0.11, "wavenumbers_cm-1": "113i 87 133 165 246 257 277 375 443 471 595 599 731 779 907 935 1198 1224 1665 1693 2038 2089 2108 2150", "structure_Å": "Si1 0.00 0.00 1.83; H2 1.43 0.57 1.53; H3 0.28 -1.20 2.67; H4 -0.58 1.02 2.77; Si5 -1.21 -3.16 1.65; H6 -1.66 -4.67 1.52; H7 -0.13 -3.31 2.67; H8 -2.40 -2.62 2.41; Ti(s) 1.31 0.59 -0.41; Si(s) -1.42 0.51 -0.07; Ti(s) -0.74 -1.92 -0.74; Ti(s) -1.36 -4.92 -0.36; Si(s) 1.01 -3.99 -0.05"}}, "run_times": ["a search for a fragment's poses with the learned potential PET-MAD (72 atoms): 261 s on 16 vCPUs (Intel Xeon).", "a search for a step's saddles with the learned potential PET-MAD (72 atoms): 1,255 s on 16 vCPUs (Intel Xeon).", "rev-vdW-DF2 search for a saddle and its ends in our DFT code, with the learned potential PET-MAD choosing the steps (72 atoms): 583 s on 16 vCPUs (AMD EPYC).", "rev-vdW-DF2 relaxation of a slab in our DFT code (64 atoms): 52 s on 16 vCPUs (Intel Xeon).", "rev-vdW-DF2 single point on a slab in our DFT code, with a search for lower electronic states, 3 runs (64 to 72 atoms): 60 to 551 s each on 16 vCPUs (AMD EPYC, Intel Xeon).", "r²SCAN+rVV10 single point on a slab in our DFT code, with a search for lower electronic states, 2 runs (64 to 72 atoms): 93 to 346 s each on 16 vCPUs (AMD EPYC, Intel Xeon).", "optB88-vdW single point on a slab in our DFT code, with a search for lower electronic states, 2 runs (64 to 72 atoms): 48 to 72 s each on 16 vCPUs (AMD EPYC, Intel Xeon).", "RPBE single point on a slab in our DFT code, with a search for lower electronic states, 2 runs (64 to 72 atoms): 32 to 43 s each on 16 vCPUs (AMD EPYC, Intel Xeon).", "searches for saddles and their ends with a learned potential, and not DFT (72 atoms): 24 s on one shared H100.", "rev-vdW-DF2 force constants of an adsorbate by finite differences in our DFT code, 2 runs (72 atoms): 152 to 187 s each on 16 vCPUs (AMD EPYC)."]}